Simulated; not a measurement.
{"formula": "CsTlPuCl6", "space_group": "Cc", "property": "electric field gradients and quadrupole couplings", "method": {"name": "r²SCAN+U (U = 1 eV on Pu)", "program": "dft", "known_error": "In our tests on 74 crystals, none a known magnet or with a U, 83 quadrupole couplings lay typically 10% from the measured ones, but small ones can be far off, and in four salts with nearly degenerate d orbitals Fe's Mössbauer splittings were mostly 1.6 to 3 times too large."}, "notes": ["The gradients are for atoms at rest. Vzz is the tensor's principal value of largest size. A coupling is the size of eQVzz/h, for the isotope's tabulated quadrupole moment Q (Stone, IAEA, INDC(NDS)-0833, 2021). A site's number counts its element's sites in the structure's order.", "Spin–orbit coupling is left out, which can move the gradients at and beside Tl and Pu. In our tests it moved some heavy elements' by next to nothing, and Bi's in Bi₂Se₃ by over half.", "We haven't compared a gradient at Tl with measurement, so the known error doesn't cover it.", "The gradients are those of the magnetic state, whose order, uneven filling of the orbitals or slight distortion can give a site a gradient or an asymmetry that the structure's symmetry forbids. Where it makes a site's atoms differ, the largest is given. An NQR line leaves out the hyperfine field of that order, which would split it.", "The remaining notes are on the crystal's structure and ground state.", "r²SCAN+U can choose the wrong magnetic order, or give one to a crystal that really has none."], "caution": "The crystal's structure or ground state is in some doubt; see the notes after the results.", "values": {"sites": {"Cs": {"Vzz_1e21_V_per_m2": -0.4, "asymmetry": 0.79, "isotope": "133Cs", "quadrupole_coupling_size_MHz": 0.033, "highest_NQR_line_MHz": 0.007}, "Tl": {"Vzz_1e21_V_per_m2": 3.19, "asymmetry": 0.59}, "Pu": {"Vzz_1e21_V_per_m2": null}, "Cl1": {"Vzz_1e21_V_per_m2": 4.12, "asymmetry": 0.3, "Vzz_axis": "at 15° to its shortest bond (to Pu)", "isotope": "35Cl", "quadrupole_coupling_size_MHz": 8.13, "highest_NQR_line_MHz": 4.12}, "Cl2": {"Vzz_1e21_V_per_m2": 4.03, "asymmetry": 0.08, "Vzz_axis": "at 12° to its shortest bond (to Pu)", "isotope": "35Cl", "quadrupole_coupling_size_MHz": 7.97, "highest_NQR_line_MHz": 3.99}, "Cl3": {"Vzz_1e21_V_per_m2": 3.88, "asymmetry": 0.48, "Vzz_axis": "towards a neighbouring Pu", "isotope": "35Cl", "quadrupole_coupling_size_MHz": 7.67, "highest_NQR_line_MHz": 3.98}, "Cl4": {"Vzz_1e21_V_per_m2": 4.59, "asymmetry": 0.37, "Vzz_axis": "towards a neighbouring Pu", "isotope": "35Cl", "quadrupole_coupling_size_MHz": 9.06, "highest_NQR_line_MHz": 4.63}, "Cl5": {"Vzz_1e21_V_per_m2": 3.99, "asymmetry": 0.04, "Vzz_axis": "towards a neighbouring Pu", "isotope": "35Cl", "quadrupole_coupling_size_MHz": 7.88, "highest_NQR_line_MHz": 3.94}, "Cl6": {"Vzz_1e21_V_per_m2": 4.28, "asymmetry": 0.05, "Vzz_axis": "towards a neighbouring Pu", "isotope": "35Cl", "quadrupole_coupling_size_MHz": 8.46, "highest_NQR_line_MHz": 4.23}}}, "structure": {"cell": {"a": 7.48, "b": 12.959, "c": 12.055, "beta": 91.18}, "sites": [["Cs", "4a", 0, 0.1657, 0], ["Tl", "4a", 0.0244, 0.4969, 0.2167], ["Pu", "4a", 0.0009, 0.1673, 0.6237], ["Cl", "4a", 0.0162, 0.0039, 0.7481], ["Cl", "4a", 0.231, 0.2642, 0.749], ["Cl", "4a", 0.2368, 0.2722, 0.2458], ["Cl", "4a", 0.2517, 0.4278, 0.0072], ["Cl", "4a", 0.2654, 0.0941, 0.5105], ["Cl", "4a", 0.4864, 0.1626, 0.0079]], "relaxed_in": "r²SCAN+U (U = 1 eV on Pu)", "starting_structure": "a calculated one from the Alexandria database"}, "ground_state": {"method": "r²SCAN+U", "program": "dft", "energy_above_hull_meV_per_atom": 9, "magnetic_order": "ferromagnetic", "kind_of_order_is_decided_in_this_method": false}, "notes_on_the_results": {"notes": ["In 10²¹ V/m², Vzz comes out as −25.9 (asymmetry 0.39) at Pu. That isn't given as a value, since the f shell may be partly filled, and this calculation can't be relied on for which of its orbitals are filled.", "By Löwdin's projections, Cl1's p orbital along the axis of Vzz holds 1.73 electrons, and the two across it 1.81 each on average; Cl4's p orbital along the axis of Vzz holds 1.73 electrons, and the two across it 1.81 each on average; Cl6's p orbital along the axis of Vzz holds 1.73 electrons, and the two across it 1.81 each on average. These counts move charge from anions to cations, so they compare only between sites with like neighbours, and to about 0.03 electron. In our tests an imbalance of under 0.2 electron followed the gradient poorly.", "The remaining notes are on the crystal's structure and ground state.", "The crystal's relaxation moved far from the starting structure.", "The crystal's relaxation began in space group P-31c with 18 atoms in the primitive cell, and didn't keep that symmetry.", "The ground state's moments on plutonium are the spins alone, without the orbital moments that spin–orbit coupling brings. The real moments on plutonium, and their order, may be quite different, or they may vanish.", "The magnetic order is undecided, since the lowest states are too close to rank with confidence. The spins lie 7.3 Å or more apart and hardly couple, so they would be paramagnetic at all but the lowest temperatures.", "The electrons with a U may settle in several states, and this is the lowest that a search found in this cell. An order of f orbitals can distort a crystal far more here than it really does."]}, "run_times": {"this_property": ["r²SCAN+U single point with electric field gradients (18 atoms, 75 k-points, spin-polarised): 74 s on 16 vCPUs (Intel Xeon).", "r²SCAN+U single point (18 atoms, 75 k-points, spin-polarised): 97 s on 16 vCPUs (Intel Xeon).", "Together these used 46 vCPU-minutes."]}}